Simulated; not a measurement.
{"formula": "BaMoF5", "space_group": "C2/c", "property": "orbital make-up of the electronic states", "method": {"name": "r²SCAN+U (U = 2.7 eV on Mo), with Löwdin's projections of the states", "program": "our DFT code", "known_error": "In our tests on eleven compounds of Cr to Ni, VASP's U, which acts on other orbitals than our DFT code's, gave the d states 1 to 9 points more of the valence edge, in one made the lowest empty state another band's, and moved the d states' centre up by up to 0.4 eV and the anion's p down by up to 0.6 in the five where those were compared, while another choice of orbitals often changes a share by 10 to 60% of itself."}, "notes": ["Our DFT code projects the states on free atoms' orbitals, made orthogonal by Löwdin's method, and our own script averages over energy, so counts and shares are approximate.", "A shell's centre is the mean energy of the middle 80% of its filled states, over all its element's atoms, and its marks are the means around their 10% and 90% points. Its count includes its share of the bonds, so a formally empty shell has one too.", "What a shell has below the lowest energy that is counted, as in the 2s bands of N, O and F, is left out, so its count can be short.", "Energies are from the valence-band top, and states are counted down to −12 eV, or −17 for Ba 5p. A shell may have gaps between its marks, so its centre is a mean and needn't be a level. Weight in a distant band can pull a mark far out, and the centre too.", "The U lowers the filled states of the shell that it acts on and raises the empty ones, so these figures depend on its size.", "The shares of the highest filled and the lowest empty state are means over any states that are degenerate with them. Those within 0.3 eV can differ, since a flatter band nearby can outweigh that state.", "The rest of the states lies in shells that aren't named, such as most elements' outer s, or in no orbital, as between the atoms. Most metals' empty p shells aren't projected on, so their neighbours' counts and shares take in part of that weight.", "The empty d shell of Ba is projected on for the shares, and not for the counts.", "The d shell of Ba is wide enough to take in part of the neighbours' states, so its weight in the filled states can be too high.", "These states are calculated without spin–orbit coupling, which would split Ba 5p.", "The remaining notes are on the crystal's structure and ground state.", "The gap in r²SCAN+U may be too narrow, but a U on Mo or W can also open a gap in a crystal that is really a metal.", "r²SCAN+U can choose the wrong magnetic order, or give one to a crystal that really has none."], "caution": "The crystal's structure or ground state is in some doubt; see the notes after the results.", "structure": {"cell": {"a": 10.001, "b": 7.269, "c": 8.281, "beta": 114.44}, "sites": [["Ba", "4e", 0, 0.4558, 0.25], ["Mo", "4a", 0, 0, 0], ["F", "4e", 0, 0.067, 0.25], ["F", "8f", 0.0095, 0.2823, 0.9725], ["F", "8f", 0.2225, 0.019, 0.6128]], "relaxed_in": "r²SCAN+U (U = 2.7 eV on Mo)", "starting_structure": "a calculated one from the Alexandria database"}, "values": {"filled_shells": {"Ba 5p": {"electrons_per_atom": 5.9, "centre_eV": -11.21, "lower_mark_eV": -11.3, "upper_mark_eV": -9.6}, "Mo 4d": {"electrons_per_atom": 3.8, "centre_eV": -2.53, "lower_mark_eV": -5.8, "upper_mark_eV": 0.0}, "F 2p": {"electrons_per_atom": 5.7, "centre_eV": -4.26, "lower_mark_eV": -5.8, "upper_mark_eV": -3.1}}, "shares_within_0.3_eV_of_the_valence_band_top_percent": {"Mo 4d": 66, "F 2p": 31, "Ba 5d": 1, "the rest": 2}, "shares_within_0.3_eV_of_the_conduction_band_bottom_percent": {"Mo 4d": 76, "F 2p": 6, "Ba 5d": 3, "the rest": 15}, "shares_of_the_highest_filled_state_percent": {"Mo 4d": 65, "F 2p": 33, "the rest": 2}, "shares_of_the_lowest_empty_state_percent": {"Mo 4d": 70, "Ba 5d": 5, "F 2p": 4, "the rest": 22}}, "ground_state": {"method": "r²SCAN+U", "program": "our DFT code", "energy_above_hull_meV_per_atom": 45, "magnetic_order": "antiferromagnetic"}, "notes_on_the_results": {"notes": ["The highest energy at which Ba 5p holds most of the states is −11.06 eV, and the next band begins 4.05 eV above that.", "The remaining notes are on the crystal's structure and ground state.", "The crystal lies 45 meV per atom above another structure of this formula, one built by analogy with a form of BaCrF₅, in space group P2_12_12_1."]}, "run_times": {"this_property": ["Our DFT code, r²SCAN+U single point with density of states, 2 runs (14 atoms, 100 k-points, 800-point k-mesh for the density of states, spin-polarised): 93 to 97 s each on 16 vCPUs (AMD EPYC).", "Of these, the runs added for the analysis of the shells (methods run: r²SCAN+U) used 26 vCPU-minutes.", "Of these, the runs added for the analysis of the band edges (methods run: r²SCAN+U) used 25 vCPU-minutes.", "A calculation may also rest on runs that weren't added for it."]}}